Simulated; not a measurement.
{"formula": "C3H10Mn2N2Se2", "space_group": "Cmc2_1", "property": "altermagnetism and spin splitting", "method": {"name": "r²SCAN+rVV10", "program": "dft", "known_error": "Its classing of a given order agreed with a second analysis for all 137 antiferromagnets in our tests, and r²SCAN overstated the largest splitting by 40% in the one metal that we set against photoemission (Yang et al., arXiv:2405.12575)."}, "notes": ["These values belong to the calculated collinear order, which may well not be the real one, and another order would have others.", "A mean splitting is over a k-mesh with points where symmetry allows no splitting, which in our tests made it typically 5% too low, and can hide most of a small one.", "The remaining notes are on the crystal's structure and ground state.", "Without a U, the gap in r²SCAN+rVV10 of a compound with moments on an open d shell can be several times too narrow.", "r²SCAN+rVV10 can choose the wrong magnetic order, or give one to a crystal that really has none."], "caution": "Some of these results are doubtful; see the notes after them.", "structure": {"cell": {"a": 20.244, "b": 6.594, "c": 6.54}, "sites": [["N", "8b", 0.1247, 0.1946, 0], ["H", "4a", 0, 0.0116, 0.0043], ["H", "4a", 0, 0.2136, 0.182], ["H", "8b", 0.0608, 0.4311, 0.93], ["H", "8b", 0.0611, 0.231, 0.7531], ["H", "8b", 0.1293, 0.0405, -0.0137], ["H", "8b", 0.1278, 0.2256, 0.1532], ["Mn", "8b", 0.2101, 0.3426, 0.8643], ["C", "4a", 0, 0.1775, 0.0181], ["C", "8b", 0.0614, 0.2655, 0.9168], ["Se", "8b", 0.184, 0.3026, 0.4881]], "relaxed_in": "r²SCAN+rVV10", "starting_structure": "a measured one from the Crystallography Open Database"}, "values": {"is_altermagnet": true, "largest_spin_moment_within_a_sphere_μB": 4.01, "wave_type": "d", "mean_splitting_in_the_top_1_eV_of_filled_states_eV": 0.001, "mean_splitting_in_the_bottom_1_eV_of_empty_states_eV": 0.003, "largest_splitting_in_those_filled_states_eV": 0.018, "is_clearly_below_other_sorts_of_order": false, "best_other_order_less_best_altermagnet_meV_per_magnetic_atom": 0.2}, "ground_state": {"method": "r²SCAN+rVV10", "program": "dft", "energy_above_hull_meV_per_atom": 57, "magnetic_order": "antiferromagnetic"}, "notes_on_the_results": {"notes": ["In the calculated order, spins are opposed in all of the Mn–Mn pairs at 3.67 Å and in all at 3.85 Å. The real crystal's pattern can be another.", "It is an altermagnet, of d-wave type. No translation or inversion takes one spin's atoms to the other's, but a twofold screw rotation does. So the two spins' bands are split, with a sign that changes across two surfaces through Γ. Of the orders that were searched, the best that isn't an altermagnet lies within 0.5 meV per Mn of it, which is too close to rank. That compares the best order of each sort on the structure and k-points of the search's rougher runs, and so leaves out what each gains by relaxing. The two oppose about the same shares of the near pairs of spins, so a list of orders by those shares may show them as one. An order that alternates from cell to cell is no altermagnet. For each of the 5 distinct ways to double the cell, the one that is most like this order was also run, with no atom moved from this order's own relaxed structure. The lowest of those, which alternates across the (100) planes, lies within 0.5 meV per Mn of it, which is too close to rank. The energy that is given for the best other order counts the lowest of the doubled cells too.", "The splittings leave out spin–orbit coupling, and are between each band and the same band of the other spin at its k-point. The largest splitting found in the top 1 eV of the filled states is 0.018 eV, between −0.45 and −0.44 eV from the valence top, at a point near k = (0.5, 0.12, 0.25). Bands are paired in order of energy, which understates a splitting where they cross. Here k is in the reciprocal axes of the conventional cell.", "The remaining notes are on the crystal's structure and ground state.", "A non-collinear magnetic order, of which none was calculated, is likely to be lower."]}, "run_times": {"this_property": ["r²SCAN+rVV10 single point, 6 runs (spin-polarised): from 41 s to 2.0 min (both of those: 76 atoms, 36 k-points) on 16 vCPUs (AMD EPYC), summing to 6.1 min."]}}